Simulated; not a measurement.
{"formula": "Hf2CuSi4", "space_group": "Cmcm", "property": "Seebeck coefficient against doping and temperature", "of": {"carriers": "electrons"}, "method": {"name": "Boltzmann equation at a constant relaxation time, on HSE06's bands with spin–orbit coupling, as our own script fitted them to its levels and r²SCAN's", "program": "The DFT code and BoltzTraP2 26.3.1", "known_error": "In our tests on five undoped semimetals at 300 K, it had the wrong sign in two, and missed the measured coefficients by 8 to 79 μV/K, while it gave another, Fe₂VAl, a false gap of about 1 eV. In later tests with the DFT code on ScAs and WSi₂, whose bands overlap by over 1 eV, it had the right signs, and missed their small coefficients by up to 7 μV/K. Our only test on a doped crystal whose bands overlap by over 0.1 eV in r²SCAN was Cu₃SbSe₄, which is really a semiconductor, and there it missed measured coefficients by up to 370 μV/K."}, "notes": ["Each mass is that of one parabolic band with as many electrons and the same conductivity or Seebeck coefficient. Those are of the electrons alone, and count the undoped crystal's own among them.", "The values without an axis are for grains of all orientations side by side.", "While one sign of carrier conducts, the coefficient depends on how the relaxation time changes with energy, and not on its length. The second set of values has scattering in proportion to the density of states, which in doped crystals missed measurements by more, nearly always falling short, and sometimes had the wrong sign. Among undoped semimetals it had the measured sign in CoSi, NbP, NbAs, TaAs and ScAs, but on r²SCAN's bands not in Fe₂VAl.", "Doping only moves the Fermi level in the static crystal's bands, which is crude at 10²¹ per cm³. Phonon drag and polarons are left out, and whether the crystal can be so doped or so heated isn't calculated."], "caution": "Some of these results are doubtful; see the notes after them.", "values": {"seebeck_coefficient_microvolt_per_K": null}, "structure": {"cell": {"a": 3.662, "b": 32.474, "c": 3.654}, "sites": [["Hf", "4c", 0, 0.0468, 0.25], ["Hf", "4c", 0, 0.3236, 0.25], ["Cu", "4c", 0, 0.75, 0.25], ["Si", "4c", 0, 0.203, 0.25], ["Si", "4c", 0, 0.4759, 0.25], ["Si", "4c", 0, 0.6122, 0.25], ["Si", "4c", 0, 0.8876, 0.25]], "relaxed_in": "r²SCAN", "starting_structure": "a calculated one from the Materials Project"}, "ground_state": {"method": "r²SCAN", "program": "dft", "energy_above_hull_meV_per_atom": 3, "magnetic_order": "none"}, "notes_on_the_results": {"notes": ["The interpolation misses further points by about 16 meV, which is more than our check allows. So the figures are only a guide, and aren't counted as this crystal's values.", "The bands are r²SCAN's, corrected by a fit to HSE06's own levels at 51 k-points. Near the edges the fit misses a point that is left out of it by about 12 meV, on average.", "The bands have an overlap of 3.70 eV, against an overlap of 2.80 eV in r²SCAN with spin–orbit coupling. A narrow gap or an overlap can change much with the method, and these results with it.", "Within 0.3 eV of their bottom, the conduction bands have minima at the zone-boundary point k = (0.5, 0.5, 0.5) (one valley). Here k is in the reciprocal axes of the conventional cell. Near the valence band's top the fit misses one of HSE06's own levels by 30 meV. Valleys with a barrier of under 15 meV between them count as one.", "BoltzTraP2 interpolated the bands from 761 k-points that symmetry leaves distinct, and misses further points in and around the overlap by about 16 meV.", "If the real crystal has a gap, even HSE06 may leave it too narrow or closed, since the structure was relaxed without one, which can move the bonds that set it.", "The undoped crystal's own electrons and holes change the coefficient by 10 μV/K or more up to 10²⁰ per cm³ at 300 K, up to 10²¹ at 600 K and up to 10²¹ at 900 K, and the second set's often at heavier doping and lower temperature too. Those values, of which some even have their sign reversed, hang on the overlap, and on giving electrons and holes the same relaxation time.", "The undoped values hang on the overlap, and the coefficient above all on the assumption that electrons and holes have the same relaxation time. At 300, 600 and 900 K the two sets disagree even in its sign, so the bands alone don't settle it.", "No doping that was calculated gives the coefficient the carriers' own sign, so they have no power factor."]}, "run_times": {"this_property": ["r²SCAN+SOC single point with band energies, 15 runs (14 atoms, 252 k-points): from 31 s (bands at 9 k-points) to 79 s (bands at 81 k-points) on 16 vCPUs (AMD EPYC), summing to 13 min.", "Gaussian-process model of a hybrid's correction to the bands, 4 runs: 2 s each on 4 vCPUs (AMD EPYC), summing to 8 s.", "HSE06+SOC single point with band energies, 6 runs (14 atoms, 25 k-points, light settings): from 51 s (bands at 9 k-points) to 59 s (bands at 6 k-points) on 32 vCPUs (AMD EPYC), summing to 5.5 min.", "BoltzTraP2, band interpolation and Boltzmann transport (14 atoms, 30 bands, 761 irreducible k-points): 46 s on 4 vCPUs (AMD EPYC).", "BoltzTraP2, band interpolation and search for valleys (14 atoms, 30 bands, 761 irreducible k-points): 26 s on 4 vCPUs (AMD EPYC).", "Together these used 6.5 vCPU-hours."]}}